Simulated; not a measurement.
{"formula": "Zr6C2ON3", "space_group": "C2/m", "property": "optical response and colour of a metal", "method": {"name": "r²SCAN", "program": "dft", "known_error": "In our tests on 21 metals, its reflectance near 633 nm missed the measured one by 4 percentage points in the median, but by 19 to 28 in copper, TiN and AuAl₂, and in an earlier test by 38 in VN."}, "notes": ["The spectrum is that of independent particles, without local fields or spin–orbit coupling. The free electrons' damping isn't calculated, but taken as 0.1 eV. The transitions between bands are smeared by 0.1 eV, and their lifetimes, which would smooth peaks and dips, are left out.", "A reflectance is a flat surface's at normal incidence, and the colour is that of its mirror reflection in daylight. They and ε are means over polarisations. The film is free-standing and has that mean ε, and the sunlight is AM1.5G. The sphere is far smaller than the wavelength, and a value for a range is a mean over photon energy. The dip is the lowest clear local minimum from 390 to 750 nm, and its place is only rough.", "The lowest plasmon is taken as the first energy at which ε₁ rises through zero with an ε₂ under 2, or under 5 if that zero is sharp. The strongest peak of energy loss can lie far higher."], "values": {"unscreened_plasma_energy_of_free_electrons_eV": 4.99, "least_unscreened_plasma_energy_over_polarisations_eV": 4.01, "polarisation_of_plasmon_and_onset": "in the direction in which the crystal conducts best", "lowest_plasmon_eV": 2.76, "interband_onset_eV": null, "width_of_clear_window_above_plasmon_eV": 0.0, "reflectance_percent": {"450 nm": 33, "550 nm": 73, "633 nm": 80, "650 nm": 80}, "permittivity_at_633_nm": {"ε1": -12, "ε2": 6.0}, "dip_in_reflectance": {"wavelength_nm": 400, "reflectance_percent": 14}, "interband_ε2": {"0.5 eV": 48, "0.75 eV": 66, "1 eV": 56, "1.25 eV": 30, "1.5 eV": 15, "2 eV": 5.2, "3 eV": 2.3, "5 eV": 6.4}, "plasmonic_quality_−ε1/ε2_at_633_nm": 2.0, "colour_CIELAB": {"L*": 88, "a*": -7, "b*": 36, "C*": 37}, "sunlight_absorbed_by_an_opaque_piece_percent": 29, "daylight_through_a_10_nm_film_percent": 58, "width_of_hyperbolic_range_eV": 0.0, "absorption_of_a_small_sphere_in_water_um2_per_um3": {"400 to 700 nm": 44, "700 to 1350 nm": 2.8}, "mean_interband_ε2_from_800_to_2500_nm": 45}, "structure": {"cell": {"a": 5.683, "b": 9.845, "c": 5.671, "beta": 109.68}, "sites": [["Zr", "4i", 0.2637, 0, 0.7412], ["Zr", "8j", 0.243, 0.3261, 0.7519], ["C", "4g", 0, 0.3343, 0], ["O", "2a", 0, 0, 0], ["N", "2d", 0, 0.5, 0.5], ["N", "4h", 0, 0.1676, 0.5]], "relaxed_in": "r²SCAN", "starting_structure": "a calculated one from the Alexandria database"}, "ground_state": {"method": "r²SCAN", "program": "dft", "energy_above_hull_meV_per_atom": 11, "magnetic_order": "none"}, "notes_on_the_results": {"notes": ["The free electrons' plasma energy is 4.99 eV (6.3 at 39° from c, 4.4 along b and 4.0 at 19° from a). The plasmon is given for light polarised in the direction in which the crystal conducts best. With the transitions between bands, the lowest plasmon lies at 2.76 eV, where that polarisation's ε₁ rises through zero and ε₂, with the free electrons' part, is 1.9.", "Up to 8 eV, the mean ε₂ of the transitions between bands has a local peak of 67 at 0.8 eV. For light polarised in the direction in which the crystal conducts best, the ε₂ of the transitions between bands is already over 1 at 0.3 eV, the lowest energy that is looked at, so no onset is given. It is over 1 at the plasmon, so no clear window, in which it would stay under 1, opens there.", "At 633 nm, depending on the polarisation, the reflectance runs from 78 to 81%, a contrast of 3 points.", "Between 0.5 and 5 eV, a small sphere of it in water absorbs with its most prominent peak at 2.52 eV, where its cross-section for each volume is 89 μm² per μm³ and ε is −2.3 + 2.1i for the polarisation that absorbs most. The sphere's plasmon needs ε₁ near −3.5 and a small ε₂.", "From 0.49 eV to 0.94 eV, ε₁ is negative for one polarisation and positive for another, and that is the widest of several such stretches. But to count as hyperbolic it has to be larger in size than ε₂ in both, and no such range is 0.05 eV wide. Within that stretch it comes nearest at 0.68 eV, where ε is −90 + 45i at 37° from c and 28 + 64i at 18° from a."]}, "run_times": {"this_property": ["r²SCAN single point with independent-particle optics (12 atoms, 8×8×8 k-mesh, 78 empty bands, k·p interpolation between the k-points): 26 min on 16 vCPUs (AMD EPYC)."]}}